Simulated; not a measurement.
{"formula": "BaHgS2", "space_group": "Pmc2_1", "property": "Seebeck coefficient against doping and temperature", "of": {"carriers": "holes"}, "method": {"name": "Boltzmann equation at a constant relaxation time, on r²SCAN's bands with spin–orbit coupling and without rVV10", "program": "The DFT code and BoltzTraP2 26.3.1", "known_error": "In our only tests with gaps over 1 eV in r²SCAN, on three oxides and TiCoSb, whose gaps reach 2.2 eV, it fell short of all 14 measured coefficients, typically by a third. Our checks add no k-points between the lines that a note describes, so a value can occasionally be off by several times what they show, above all where many bands cross near an edge, as in a supercell."}, "notes": ["Each mass is that of one parabolic band with as many holes and the same conductivity or Seebeck coefficient.", "The values without an axis are for grains of all orientations side by side.", "While one sign of carrier conducts, the coefficient depends on how the relaxation time changes with energy, and not on its length. The second set of values has scattering in proportion to the density of states, which in doped crystals missed measurements by more, nearly always falling short, and sometimes had the wrong sign.", "The highest power factor is sought among the dopings of 10¹⁷ to 10²¹ per cm³ that give the coefficient the carriers' own sign, and leave the Fermi level within 0.5 eV of the gap.", "Doping only moves the Fermi level in the static crystal's bands, which is crude at 10²¹ per cm³. Phonon drag and polarons are left out, and whether the crystal can be so doped or so heated isn't calculated.", "The remaining notes are on the crystal's structure and ground state.", "The gap in r²SCAN+rVV10 is typically 20 to 30% too narrow, by our tests."], "values": {"net_doping_per_cm3": [1e+18, 1e+19, 1e+20, 1e+21], "seebeck_coefficient_microvolt_per_K": {"300 K": [609, 412, 226, 67], "600 K": [697, 498, 302, 115], "900 K": [736, 540, 343, 151]}, "seebeck_coefficient_with_scattering_by_density_of_states_microvolt_per_K": {"300 K": [536, 340, 168, 63], "600 K": [657, 459, 268, 95], "900 K": [681, 506, 310, 121]}, "seebeck_coefficient_by_axis_microvolt_per_K": {"a": {"300 K": [632, 436, 249, 74], "600 K": [715, 516, 319, 126], "900 K": [752, 556, 358, 163]}, "b": {"300 K": [550, 352, 157, -29], "600 K": [608, 410, 210, 12], "900 K": [641, 448, 250, 62]}, "c": {"300 K": [606, 410, 226, 67], "600 K": [693, 495, 298, 106], "900 K": [728, 530, 332, 136]}}, "conductivity_over_relaxation_time_1e18_per_ohm_m_s": {"300 K": [0.013, 0.12, 1.2, 10], "600 K": [0.011, 0.11, 1.1, 9.7], "900 K": [0.0099, 0.098, 0.98, 9.1]}, "conductivity_over_relaxation_time_by_axis_1e18_per_ohm_m_s": {"a": {"300 K": [0.017, 0.17, 1.7, 18], "600 K": [0.017, 0.17, 1.7, 18], "900 K": [0.017, 0.17, 1.7, 17]}, "b": {"300 K": [0.0065, 0.064, 0.53, 1.2], "600 K": [0.003, 0.03, 0.27, 1.0], "900 K": [0.0018, 0.018, 0.17, 0.86]}, "c": {"300 K": [0.014, 0.14, 1.3, 12], "600 K": [0.012, 0.12, 1.2, 11], "900 K": [0.011, 0.11, 1.0, 9.4]}}, "undoped_seebeck_coefficient_microvolt_per_K": {"900 K": -593}, "undoped_seebeck_coefficient_with_scattering_by_density_of_states_microvolt_per_K": {"900 K": -808}, "undoped_seebeck_coefficient_by_axis_microvolt_per_K": {"a": {"900 K": -615}, "b": {"900 K": -728}, "c": {"900 K": -452}}, "undoped_conductivity_over_relaxation_time_1e18_per_ohm_m_s": {"900 K": 0.0009}, "undoped_conductivity_over_relaxation_time_by_axis_1e18_per_ohm_m_s": {"a": {"900 K": 0.0016}, "b": {"900 K": 0.00041}, "c": {"900 K": 0.00064}}, "undoped_carriers_of_each_sign_per_cm3": {"900 K": 1.4e+16}, "fermi_level_below_the_valence_band_top_eV": {"300 K": [-0.12, -0.06, 0.01, 0.13], "600 K": [-0.29, -0.18, -0.05, 0.12], "900 K": [-0.49, -0.31, -0.13, 0.09]}, "conductivity_mass_in_electron_masses": {"300 K": [2.2, 2.3, 2.4, 2.7], "600 K": [2.6, 2.6, 2.7, 2.9], "900 K": [2.9, 2.9, 2.9, 3.1]}, "seebeck_mass_in_electron_masses": {"300 K": [2.4, 2.5, 2.6, 2.3], "600 K": [2.4, 2.4, 2.4, 2.1], "900 K": [2.2, 2.2, 2.2, 2.0]}, "highest_power_factor_over_relaxation_time_1e10_W_per_m_K2_s": {"300 K": 7.3, "600 K": 15, "900 K": 21}, "doping_at_that_power_factor_per_cm3": {"300 K": 3e+20, "600 K": 5e+20, "900 K": 8e+20}, "seebeck_coefficient_at_that_power_factor_microvolt_per_K": {"300 K": 144, "600 K": 166, "900 K": 172}, "gap_of_these_bands_eV": 1.45}, "structure": {"cell": {"a": 4.218, "b": 14.363, "c": 7.337}, "sites": [["Ba", "2a", 0, 0.1015, 0], ["Ba", "2a", 0, 0.3911, 0.3221], ["Hg", "2b", 0.5, 0.142, 0.5035], ["Hg", "2b", 0.5, 0.3523, 0.8395], ["S", "2a", 0, 0.2234, 0.6155], ["S", "2b", 0.5, 0.0159, 0.2745], ["S", "2b", 0.5, 0.262, 0.1067], ["S", "2b", 0.5, 0.4688, 0.6142]], "relaxed_in": "r²SCAN+rVV10", "starting_structure": "a measured one from the Crystallography Open Database"}, "ground_state": {"method": "r²SCAN+rVV10", "program": "dft", "energy_above_hull_meV_per_atom": 0, "magnetic_order": "none"}, "notes_on_the_results": {"notes": ["The bands have a gap of 1.45 eV, against a gap of 1.46 eV without spin–orbit coupling.", "The sums count the calculated bands' states within 1.2 eV of the band edges, with BoltzTraP2's limit on the Fermi function's argument (fd._FD_XMAX) set to 60. For the second set, our script finds the mean squared velocity at each energy in bins of 0.005 meV, on up to eight randomly shifted k-meshes.", "BoltzTraP2 interpolated the bands from 415 k-points that symmetry leaves distinct, and misses further points near the edges by about 3 meV. The crystal's lattice planes lie up to 14.4 Å apart, so each k-point near a band edge was put on a line of 16 across the zone, at right angles to those planes. As a check, the sums were repeated with lines of half as many, and with a Fourier series that is smoother from one line to the next, each time with other random shifts. That changes the given tables of Seebeck coefficients and conductivities by 1% or less, with a coefficient's size taken as at least 86 μV/K and at most 500.", "At 900 K and light doping, the undoped crystal's own electrons and holes shrink the second set's values. Those values then hang on the gap.", "The undoped values hang on the gap, and the coefficient above all on the assumption that electrons and holes have the same relaxation time. At 900 K they hold only for a perfect crystal, since a real one's defects can outnumber so few carriers. At 300 and 600 K so few carriers cross the gap that they aren't given."]}, "run_times": {"this_property": ["r²SCAN single point, 2 runs (16 atoms): 15 s (24 k-points) and 32 s (84 k-points) on 4 vCPUs (AMD EPYC).", "r²SCAN single point with band energies (16 atoms, 24 k-points, bands at 44 k-points): 10 s on 16 vCPUs (AMD EPYC).", "r²SCAN single point with band energies, 2 runs (16 atoms, 24 k-points): 18 s (bands at 8 k-points) and 18 s (bands at 7 k-points) on 4 vCPUs (AMD EPYC).", "r²SCAN+SOC single point with band energies, 3 runs (16 atoms, 24 k-points): from 46 s (bands at 24 k-points) to 84 s (bands at 77 k-points) on 16 vCPUs, summing to 3.3 min.", "r²SCAN+SOC single point with band energies, 2 runs (16 atoms, 24 k-points, bands at 150 k-points): 2.7 to 7.0 min each on 16 vCPUs (Intel Xeon).", "BoltzTraP2, band interpolation and Boltzmann transport, 3 runs (16 atoms, 28 bands): from 18 s (226 irreducible k-points) to 37 s (415 irreducible k-points) on 4 vCPUs (AMD EPYC), summing to 81 s.", "Together these used 3.7 vCPU-hours."]}}